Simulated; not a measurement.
{"formula": "ZrCo4Pt", "space_group": "F-43m", "property": "magnetic moments under pressure", "method": {"name": "r²SCAN, from cells of slightly less and more volume with the shape and atoms relaxed, at 0 K", "program": "dft", "known_error": "In our tests of r²SCAN on three strongly magnetic metals, the net moment's fall with pressure was within 12% of the measured one in two of them, but three times too small in YFe₂, and in 29 crystals whose d ln m/d ln V was 1 or more, another meta-GGA found no magnetic order in half, and typically differed by a factor of two in the rest."}, "notes": ["The values leave out spin–orbit coupling.", "The remaining notes are on the crystal's structure and ground state.", "r²SCAN puts the magnetic metals Cr, Fe and Co too low in energy beside many of their compounds, so one that has been made can seem unstable, most of all where that element is among its competing phases.", "r²SCAN can give a metal moments that are too large, or that the real one lacks, and can choose the wrong order."], "caution": "Some of these results are doubtful; see the notes after them.", "structure": {"cell": {"a": 6.797}, "sites": [["Zr", "4a", 0, 0, 0], ["Co", "16e", 0.6246, 0.6246, 0.6246], ["Pt", "4c", 0.25, 0.25, 0.25]], "relaxed_in": "r²SCAN", "starting_structure": "a calculated one from the Alexandria database"}, "values": {"log_moment_slope_with_log_volume": 0.86, "hydrostatic_bulk_modulus_GPa": 198}, "ground_state": {"method": "r²SCAN", "program": "dft", "energy_above_hull_meV_per_atom": 80, "magnetic_order": "ferromagnetic"}, "notes_on_the_results": {"notes": ["With 2% less and more volume (steps of 0.02 in ln V), and the shape and atoms relaxed, in the same magnetic order, the pressure changes by +4.15 and −3.78 GPa, which is a bulk modulus of 198 GPa.", "The integral of the spin density's size, which is 1.48 μB per atom, changes by −1.73% when squeezed and by +1.69% when stretched, so d ln m/d ln V is 0.86. The net moment changes by −0.116 and +0.117 μB per formula unit.", "Its elastic constants didn't settle whether the structure is mechanically stable, and these results are for it with its symmetry kept."]}, "run_times": {"this_property": ["r²SCAN relaxation in a fixed cell, 3 runs (6 atoms, 10×10×10 k-mesh, spin-polarised): from 10 s (1 step) to 14 s (3 steps) on 16 vCPUs (Intel Xeon), summing to 36 s."]}}